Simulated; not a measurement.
{"formula": "BaRhSi", "space_group": "P4/nmm", "property": "Bader charges", "method": {"name": "r²SCAN+rVV10, with Bader's analysis of the density", "program": "our DFT code", "known_error": "In our tests on over 100 crystals, our DFT code's and VASP's mean charges of an element differed by 0.01 e in the median, and by about 0.3 e at most, in perchlorates, where our DFT code's match a calculation with all the electrons."}, "notes": ["A Bader charge is not an oxidation state: in a salt it's usually smaller, and in an alloy it also counts how the atoms share the space.", "Our own script averages the atoms' charges, and gives any maximum of the density on a bond between two like atoms of a non-metal or metalloid to those atoms.", "Electrons between the atoms, as in an electride, count as an atom's unless the density has a maximum there."], "caution": "The crystal's structure or ground state is in some doubt; see the notes after the results.", "values": {"mean_charges_e": {"Ba": 0.97, "Rh": -1.04, "Si": 0.07}, "mean_basin_volumes_Å3": {"Ba": 39.4, "Rh": 20.1, "Si": 23.2}}, "structure": {"origin_choice": 2, "cell": {"a": 4.098, "c": 9.834}, "sites": [["Ba", "2c", 0.25, 0.25, 0.2947], ["Rh", "2a", 0.75, 0.25, 0], ["Si", "2c", 0.25, 0.25, 0.879]], "relaxed_in": "r²SCAN+rVV10", "starting_structure": "a calculated one from the Open Quantum Materials Database"}, "ground_state": {"method": "r²SCAN+rVV10", "program": "our DFT code", "energy_above_hull_meV_per_atom": 0, "magnetic_order": "ferromagnetic", "kind_of_order_is_decided_in_this_method": false}, "notes_on_the_results": {"notes": ["The remaining notes are on the crystal's structure and ground state.", "The magnetic order is undecided, since a rougher run with opposed spins, which are slight within the atomic spheres, ended near or below parallel spins and wasn't followed up. DFT often gives a metal weak moments that the real one lacks, so this one's may not be real."]}, "run_times": {"this_property": ["Our DFT code, r²SCAN+rVV10 single point with Bader charges (6 atoms, 576 k-points, spin-polarised): 92 s on 4 vCPUs (AMD EPYC)."]}}